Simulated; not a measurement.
{"material": "amorphous Hf₅₄Zr₄₆ oxide", "family": "amorphous high-κ oxides", "design": {"base": "Hf", "second": "Zr", "second_percent": 46, "third": null, "third_percent": 0, "fourth": null, "fourth_percent": 0, "nitrogen": 0}, "nominal_atomic_percent": {"Hf": 18.0, "O": 66.67, "Zr": 15.33}, "method": "One cell of this glass, which learned potentials quenched from the melt and DFT then relaxed. One cell's values scatter about the glass's. Springs kept the hot anions from pairing. So fast a quench leaves more disorder than a real glass has, and the composition may really crystallise or unmix. VASP then calculated the cells in r²SCAN+rVV10 at one k-point, without spin. A cell counts as relaxed if no force is over 0.15 eV/Å. A learned potential proposes how the ions follow a strain or a field, and directions in which it slides are pinned. That can leave one cell's modulus a fifth too high. The moduli are Voigt's averages, an upper bound. Neighbours are counted within 1.32 times the cation's usual distance to its three nearest anions, and their means are over the cations. The mean bond length averages each kind of bond's median. The formation energy is from the elements' crystals and molecules, whose runs had their own cutoff and k-meshes, with no correction. The electrons' responses are plain r²SCAN's. The spectrum is of independent electrons on a finer mesh, with the empty bands raised by HSE06's shift. Tauc's line is fitted where α is 30,000 to 200,000 per cm, and no gap is given where it ends well below the cells' lowest transitions. The index is at 633 nm, from ε∞ in a finite field, with that spectrum's dispersion.", "check_against_measurements": {"summary": "Against measurements on dense films and bulk glasses of oxides and oxynitrides, this method's mean error, and its root-mean-square error in a change, were: density 1% low and 5% (45 cases); Young's modulus 18% low and 21% (29 cases); index 1% high and 3% (34 cases); dielectric constant κ 3% low and 37% (76 cases); Tauc gap 13% low and 23% (31 cases, and 1 with no value). Over amorphous materials of all sorts, they were 1% high and 2% for 50 bond lengths, and 1% high and 13% for 53 coordination numbers. No formation energy or thermal conductivity was compared.", "properties": {"density": {"bar": "met", "least_change_taken_as_resolved": "12%"}, "Young's modulus": {"bar": "missed, with an error in a change of 21% (23% among films), against a bar of 11% and 64% for predicting no change", "least_change_taken_as_resolved": "26%"}, "refractive index": {"bar": "missed, with an error in a change of 4.1% among films, against a bar of 3.5% and 19% for predicting no change", "least_change_taken_as_resolved": "7%"}, "dielectric constant κ": {"bar": "missed, with an error in a change of 37% (45% among films), against a bar of 15% and 90% for predicting no change", "least_change_taken_as_resolved": "57%"}, "Tauc gap": {"bar": "missed, with an error in a change of 23%, against a bar of 9% and 39% for predicting no change", "least_change_taken_as_resolved": "26%"}, "mean bond length": {"bar": "missed, with an error in a change of 2.7% among films, against a bar of 2% and 22% for predicting no change", "least_change_taken_as_resolved": "4%"}, "mean coordination number": {"bar": "missed, with an error in a change of 13% (15% among films), against a bar of 10% and 69% for predicting no change", "least_change_taken_as_resolved": "17%"}}}, "known_limit": "In the comparison with measurements, five of nine films with much La or Zr had a calculated κ of 1.6 to 1.8 times the measured one, though two of LaLuO₃ had a third too little. So a rise in κ that comes from adding either may not be real.", "atoms_in_the_cell": {"Hf": 18, "O": 66, "Zr": 15}, "density_g_per_cm3": 7.279, "youngs_modulus_gpa": 129.776, "mean_coordination": 6.333, "mean_bond_length_angstrom": 2.103, "formation_energy_ev_per_atom": -3.69, "static_dielectric_constant": 17.887, "refractive_index": 2.087, "tauc_gap_ev": 5.231, "bulk_modulus_gpa": 117.429, "shear_modulus_gpa": 49.314, "electronic_dielectric_constant": 4.22, "hse06_gap_between_levels_at_gamma_ev": 4.973, "failures": [], "structure_from_the_learned_potential": {"cubic_cell_side_angstrom": 10.884, "positions_angstrom": {"Hf": [[7.054, 0.409, 3.272], [8.182, 8.009, 2.566], [4.911, 0.156, 0.936], [3.043, 5.982, 3.62], [0.813, 3.759, 3.278], [7.541, 5.032, 1.392], [6.252, 5.88, 4.316], [2.471, 0.552, 8.86], [4.147, 7.351, 6.378], [10.38, 9.208, 7.676], [2.155, 3.033, 0.435], [1.635, 0.253, 1.772], [8.241, 3.137, 4.691], [5.406, 1.432, 6.078], [8.944, 6.274, 6.375], [1.197, 5.729, 6.472], [10.012, 9.77, 10.811], [5.358, 9.566, 8.471]], "O": [[8.948, 6.078, 2.427], [6.299, 9.966, 1.895], [0.912, 9.505, 0.847], [7.749, 7.307, 4.912], [2.804, 3.882, 2.361], [7.022, 2.548, 6.907], [3.556, 8.718, 7.856], [4.38, 10.756, 9.845], [9.114, 2.424, 9.121], [2.329, 8.107, 3.15], [9.911, 8.2, 9.469], [0.257, 4.256, 1.246], [9.564, 2.119, 6.428], [3.652, 0.791, 7.066], [8.964, 10.53, 6.372], [2.003, 4.433, 4.934], [8.857, 1.28, 3.873], [9.533, 10.647, 8.916], [8.582, 8.575, 0.694], [6.477, 0.151, 7.595], [5.773, 8.56, 6.683], [7.658, 4.828, 5.739], [1.563, 0.934, 10.684], [4.632, 7.205, 4.433], [3.78, 7.698, 10.357], [9.901, 3.89, 4.036], [3.378, 9.996, 1.625], [3.9, 1.941, 4.623], [3.471, 1.642, 1.485], [9.533, 0.611, 0.744], [0.577, 3.237, 9.87], [5.453, 4.305, 1.267], [6.392, 2.152, 4.361], [0.323, 9.574, 5.797], [5.984, 1.582, 1.911], [8.237, 9.611, 3.839], [0.617, 7.354, 7.67], [1.769, 3.87, 7.364], [4.508, 3.268, 6.996], [6.681, 6.304, 10.862], [0.975, 1.98, 4.733], [3.715, 6.487, 1.778], [1.286, 9.67, 8.852], [2.308, 7.068, 5.395], [4.624, 4.684, 4.014], [6.695, 8.628, 9.419], [3.194, 2.398, 9.507], [6.128, 10.646, 4.966], [7.859, 5.767, 8.165], [1.146, 1.418, 7.524], [10.284, 4.856, 7.126], [10.305, 8.042, 2.66], [1.231, 7.117, 10.884], [8.325, 3.273, 0.982], [0.606, 10.464, 3.427], [2.992, 4.756, 10.493], [9.174, 5.774, 10.815], [10.588, 6.72, 5.311], [6.565, 6.783, 2.544], [0.749, 2.091, 1.918], [1.048, 5.872, 2.996], [5.282, 4.842, 9.123], [5.436, 5.831, 6.436], [7.164, 4.272, 3.317], [8.681, 8.114, 7.196], [2.913, 6.148, 7.793]], "Zr": [[8.355, 1.071, 7.777], [7.454, 9.197, 5.739], [2.493, 2.374, 5.985], [8.143, 7.184, 9.676], [4.738, 3.033, 2.81], [4.734, 5.836, 0.14], [3.453, 4.146, 8.582], [0.653, 8.245, 4.175], [2.082, 7.746, 9.013], [10.65, 6.224, 1.289], [10.76, 3.06, 7.996], [6.407, 4.472, 7.491], [10.456, 0.5, 4.913], [2.63, 8.119, 1.176], [9.925, 2.512, 0.315]]}}, "structure_relaxed_by_dft": {"cubic_cell_side_angstrom": 10.874, "positions_angstrom": {"Hf": [[7.055, 0.417, 3.277], [8.149, 8.02, 2.57], [4.922, 0.136, 0.932], [3.037, 5.973, 3.611], [0.81, 3.754, 3.268], [7.533, 5.026, 1.386], [6.242, 5.872, 4.313], [2.474, 0.547, 8.849], [4.136, 7.35, 6.364], [10.381, 9.206, 7.668], [2.16, 3.028, 0.426], [1.651, 0.254, 1.764], [8.237, 3.144, 4.691], [5.399, 1.43, 6.071], [8.932, 6.272, 6.364], [1.187, 5.721, 6.455], [10.015, 9.745, 10.802], [5.353, 9.541, 8.466]], "O": [[8.926, 6.089, 2.423], [6.325, 9.938, 1.904], [0.925, 9.488, 0.859], [7.731, 7.307, 4.904], [2.79, 3.88, 2.358], [7.008, 2.538, 6.903], [3.547, 8.708, 7.856], [4.38, 10.753, 9.83], [9.1, 2.423, 9.13], [2.339, 8.101, 3.149], [9.924, 8.183, 9.457], [0.217, 4.252, 1.262], [9.551, 2.135, 6.433], [3.648, 0.794, 7.051], [8.965, 10.534, 6.372], [2.0, 4.436, 4.927], [8.851, 1.299, 3.862], [9.532, 10.635, 8.917], [8.584, 8.538, 0.684], [6.463, 0.144, 7.596], [5.771, 8.547, 6.68], [7.638, 4.824, 5.739], [1.575, 0.91, 10.668], [4.624, 7.197, 4.42], [3.791, 7.704, 10.345], [9.901, 3.911, 4.063], [3.396, 9.984, 1.64], [3.893, 1.92, 4.605], [3.477, 1.635, 1.47], [9.542, 0.593, 0.756], [0.581, 3.215, 9.876], [5.453, 4.302, 1.274], [6.381, 2.165, 4.354], [0.325, 9.564, 5.786], [5.974, 1.565, 1.914], [8.247, 9.621, 3.852], [0.615, 7.358, 7.646], [1.749, 3.871, 7.36], [4.489, 3.274, 6.967], [6.673, 6.297, 10.843], [0.973, 1.987, 4.714], [3.706, 6.472, 1.772], [1.286, 9.661, 8.847], [2.298, 7.063, 5.384], [4.62, 4.675, 4.009], [6.717, 8.638, 9.413], [3.19, 2.393, 9.485], [6.129, 10.643, 4.968], [7.842, 5.776, 8.15], [1.147, 1.418, 7.518], [10.268, 4.864, 7.134], [10.277, 8.056, 2.66], [1.24, 7.097, 0.006], [8.283, 3.244, 0.982], [0.617, 10.459, 3.422], [2.978, 4.756, 10.476], [9.162, 5.746, 10.806], [10.575, 6.707, 5.296], [6.548, 6.776, 2.536], [0.761, 2.092, 1.9], [1.04, 5.881, 2.99], [5.271, 4.838, 9.115], [5.421, 5.831, 6.432], [7.177, 4.281, 3.317], [8.689, 8.114, 7.176], [2.903, 6.141, 7.775]], "Zr": [[8.344, 1.068, 7.783], [7.455, 9.193, 5.747], [2.49, 2.371, 5.974], [8.144, 7.175, 9.677], [4.725, 3.018, 2.81], [4.728, 5.827, 0.14], [3.439, 4.147, 8.566], [0.655, 8.228, 4.169], [2.069, 7.728, 9.004], [10.626, 6.234, 1.294], [10.741, 3.062, 7.994], [6.401, 4.466, 7.485], [10.449, 0.495, 4.897], [2.64, 8.115, 1.179], [9.906, 2.511, 0.329]]}}, "run_times": ["melt and quench on the learned potential PET-MAD-S 1.6, 6 runs (99 to 102 atoms): 3,356 to 9,513 s each on 4 vCPUs (AMD EPYC, Intel Xeon).", "r²SCAN+rVV10 relaxation in VASP, 6 runs (99 to 102 atoms): 248 to 521 s each on 16 vCPUs (AMD EPYC, Intel Xeon).", "r²SCAN response to a field in VASP, 4 runs (99 to 102 atoms): 916 to 1,454 s each on 16 vCPUs (Intel Xeon).", "r²SCAN+rVV10 force constants in VASP, 4 runs (99 to 102 atoms): 518 to 755 s each on 16 vCPUs (AMD EPYC, Intel Xeon).", "r²SCAN+rVV10 elastic constants in VASP, 6 runs (99 to 102 atoms): 840 to 8,031 s each on 16 vCPUs (AMD EPYC, Intel Xeon).", "HSE06 levels in VASP, 4 runs (99 to 102 atoms): 173 to 341 s each on 16 vCPUs (AMD EPYC, Intel Xeon).", "r²SCAN optical spectrum in VASP, 4 runs (99 to 102 atoms): 589 to 1,135 s each on 16 vCPUs (AMD EPYC, Intel Xeon)."]}